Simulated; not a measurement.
{"formula": "Sc5CS5", "space_group": "C2/m", "property": "plasma frequency and Fermi velocity", "method": {"name": "r²SCAN", "program": "The DFT code and BoltzTraP2 26.3.1", "known_error": "In our tests on 28 metals, its plasma frequencies missed the measured ones by 13% in the median and were mostly too high, most of all in the magnets Fe and FeSn, at 1.7 and 2.6 times the measured."}, "notes": ["BoltzTraP2 interpolated the bands from 262 irreducible k-points. The sums over the Fermi surface are at 300 K, without spin–orbit coupling. The plasma frequency is Drude's, unscreened. All electrons are taken to have one mean free path λ, which isn't calculated. Correlations that make electrons heavier are left out."], "values": {"plasma_frequency_eV": 2.86, "rms_fermi_velocity_1e5_m_per_s": 5.16, "resistivity_times_mean_free_path_1e-16_ohm_m2": 32.0, "lowest_plasma_frequency_eV": 2.53, "highest_plasma_frequency_eV": 3.28, "resistivity_times_mean_free_path_along_best_axis_1e-16_ohm_m2": 25.3, "resistivity_times_mean_free_path_along_worst_axis_1e-16_ohm_m2": 38.1}, "structure": {"cell": {"a": 11.468, "b": 5.114, "c": 7.176, "beta": 108.65}, "sites": [["Sc", "2a", 0, 0, 0], ["Sc", "4i", 0.3482, 0, 0.6912], ["Sc", "4i", 0.3513, 0, 0.1582], ["C", "2b", 0, 0.5, 0], ["S", "2d", 0, 0.5, 0.5], ["S", "4i", 0.1679, 0, 0.834], ["S", "4i", 0.1748, 0, 0.3309]], "relaxed_in": "r²SCAN", "starting_structure": "a calculated one from the Alexandria database"}, "ground_state": {"method": "r²SCAN", "program": "dft", "energy_above_hull_meV_per_atom": 27, "magnetic_order": "none"}, "notes_on_the_results": {"notes": ["The plasma frequency is 3.28 eV along b, 2.71 at 20° from [10−1] and 2.53 at 7° from [101], with a root mean square of 2.86. On their own k-mesh, these sums have 0.21 states per eV and atom at the Fermi level.", "The resistivity times λ is 25.3 × 10⁻¹⁶ Ω m² along b, 35.6 at 6° from [10−1] and 38.1 at 22° from [101], with a harmonic mean of 32.0.", "The remaining notes are on the crystal's structure and ground state.", "The ground state's Fermi level lies about 0.8 eV above a gap of about 0.6 eV, with 1 electron between them for every 11 atoms."]}, "run_times": {"this_property": ["r²SCAN single point with band energies, 3 runs (11 atoms, 240 k-points): from 10 s (bands at 119 k-points) to 21 s (bands at 320 k-points) on 16 vCPUs (AMD EPYC), summing to 45 s.", "BoltzTraP2, band interpolation and Boltzmann transport, 2 runs (11 atoms, 4 bands): 3 s (119 irreducible k-points) and 3 s (262 irreducible k-points) on 4 vCPUs (Intel Xeon).", "Together these used 12 vCPU-minutes."]}}